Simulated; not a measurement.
{"film": "amorphous In–Ti oxide (In:Ti = 5:1)", "defect": "one added H", "series": "Added H atoms in amorphous In–Ti oxide (In:Ti = 5:1), from site to site", "method": "Plane-wave PAW DFT in our DFT code, at the one k-point (¼, ¼, ¼) and at the film's own fixed lattice. r²SCAN found the structures, with the middle of a smooth cutoff at 330 eV in the searches and then at 540 eV. HSE06, DD-PBE0 and HISS are single points at those structures, at 510 eV. DD-PBE0 has 1/ε∞ = 0.24 of exact exchange, by the film's calculated ε∞, and HISS is a double range-separated hybrid. An even number of electrons was relaxed without spin, and then tested for a lower magnetic state in r²SCAN, but in the hybrids' single points only at saddles with a narrow gap, and where Ti has about a fifth or more of r²SCAN's highest filled level. \"HSE06, relaxed\" is no single point, but has each structure converged again in HSE06. At each charge DFT relaxed starting structures about the site, and for a full shell that stayed there a learned potential proposed more. The lowest form at the site was taken, which needn't be the lowest in the cell. Where hops were searched, it then settled, step by step, into any lower minimum that it reaches with its electrons kept, either over less than 0.2 eV or, if that minimum is no hop away, by a way no higher than its lowest hop. Values are for the settled form unless they say otherwise. No search was made for single electrons on one or two Ti ions, which r²SCAN may not hold. H was searched throughout one sphere, of radius 3.5 Å about an O, so its forms lie at different places. At +1 it's a hydroxyl. At −1 it was searched as H⁻ on metal, and separately as a hydroxyl beside two electrons that metals trap within 4.2 Å of the H, and a level takes the lower of those in each method unless it says otherwise. That second search mostly began by drawing two metals together as the O between them made way, or by making room for a lone pair on any Sn, Sb or Ge. It had no learned potential, hops or settling, so how fast its form arises is unknown, and charge 0 wasn't started from it. A formation energy has the Fermi level at the conduction edge, counts O from ½O₂ and H from ½H₂ at rest, and has Kumagai and Oba's correction for a charge's images. A level (q/q′) is the Fermi level at which those charges tie. Levels are counted from the same method's conduction edge in the perfect cell, with its atoms at rest, so a negative one is in the gap and a positive one in the band. That edge is at Γ, from a 2×2×2 mesh. Electrons that spread over more than a quarter of the atoms are the band's, and give no value. Atoms' shares and charges, lengths and harmonic wavenumbers are r²SCAN's. A free energy adds the ideal gas and three modes for each atom that comes or goes, and no other change in the film's vibrations or edges. To see whether the glass itself had relaxed, each full shell's form was undone, with any missing O put back in the best of up to 25 holes. A form one hop away wasn't, and may include such a gain. It's the end of one of the lowest few hops, and others may end lower. A metal counts as bonded to O and to H within 2.65 and 2.45 Å for In and 2.55 and 2.3 Å for Ti. A bond to O is broken or made if it passes that by 0.15 Å on both sides. Coordinates are in Å from the O, the vacant site, the H or the middle of two H.", "film's_making": "The film is modelled by 6 cubic and periodic cells of 155 atoms, with no surface and no hydrogen of their own. They're fully oxidised (In at +3, Ti at +4), so no cation dopes them, and they have no carriers. A learned potential cooled each from a melt, at 30 K/ps from 1,900 to 700 K, at no pressure. Its cations began mixed at random, and cells so small can't show whether they would separate. 1 more of this film's cells was dropped for beginning to crystallise. r²SCAN relaxed the cells to zero pressure, though a cube keeps a shear stress, mostly of 1 to 2 GPa, and aged them: it put a vacancy (neutral, and +2) or a proton at each O, or a hydride beside each metal atom, relaxed, undid that and relaxed again, and kept forms that were over 0.04 eV lower with no O–O or metal–metal bond. A wider search can still find lower ones. A sputtered or ALD film isn't made so, and its structure may differ.", "known_errors": "A random sample of defects was repeated, across some tens of amorphous oxides of In or Sn with various other cations. At the same structures, 34 r²SCAN levels differed in VASP by 0.03 eV, and 70 formation energies by 0.05 (root mean squares; 2 and 4% of the gap). From each method's conduction edge, 136 levels lay on average 0.53 eV higher in r²SCAN than in the RPA with G₀W₀'s edge, and 0.38 higher in HSE06 (20 and 14% of G₀W₀'s gap). DD-PBE0's and HISS's differed from the RPA's by 2 and 4% of it (root mean squares), though their gaps are 19 and 23% wider. None of those was a one-electron level, or that of a hydroxyl's own search. At 16 sites in ten oxides with other cations than In, Ga and Zn, about 50% more starts were added to r²SCAN's search for a hydroxyl at −1. Fourteen kept their energy within 0.05 eV. One came out 0.09 eV higher, and one 0.74 lower, which lowers its level by about a third of r²SCAN's gap. The following tests are of the same methods in amorphous In–Ga–Zn oxides. At 34 sites r²SCAN's search was repeated with twice the effort and another seed. Of their 60 forms, 49 kept their energy within 0.05 eV. Seven came out lower, by up to 0.4 eV (about 30% of r²SCAN's gap), and four higher, by up to 0.75. Forms in five compositions were relaxed again in cells eight times as large, in r²SCAN at the lower cutoff and with no new search. Some bare vacancies then gave their electrons to the band, and fell by 0.4 to 1.5 eV (30% of r²SCAN's gap or more), so the small cell can hold forms that a film wouldn't. They were all three neutral ones whose filled level lay within 0.3 eV of the conduction edge, three of 13 from there to 0.7, and seven of nine at +1 within 0.6, but none of 13 deeper forms. With electrons kept at the defect, 39 levels moved by 0.05 eV (root mean square; 4% of that gap), and 81 formation energies by 0.06, but 20 others, in which more than five atoms move over 0.5 Å, by 0.18 (15%). Those tests were made before the hydroxyl was searched at −1. With about twice the starts its energy stayed within 0.05 eV at 17 of 24 sites, fell at six, by up to 0.3 eV (about 25% of r²SCAN's gap), and rose at one, by 0.4. A site then also starts from the whole cell's other minima, which lowered about one in eight, by a median of 0.3 eV and up to 1.2. Others may be missed by as much. In cells eight times as large, 20 forms with two electrons trapped beside one H were relaxed again too. Five of the nine whose filled level lay over r²SCAN's conduction edge or within 0.3 eV of it gave them to the band, but none of 11 deeper ones. With their electrons kept, their levels moved by 0.05 eV (root mean square; 3% of r²SCAN's gap). With the hydroxyl, 13 r²SCAN levels differed in VASP by 0.02 eV (2% of the gap), and 11 lay on average 0.57 eV over the RPA's, HSE06's 0.36 over, DD-PBE0's 0.04 under and HISS's 0.06 over (19, 12, 1 and 2% of G₀W₀'s gap). The correction for images puts its whole charge at the H, which by a model of two point charges lowers its level by about 0.02 eV.", "lab_check": "Nothing that this method gives for defects in this film has been checked against measurements. Against six measured amorphous oxides with Sn or Mg, HSE06's gaps were on average 31% too narrow, and HISS's and DD-PBE0's 12 and 15% off (root mean squares). What follows is of the same method in oxides of In, Ga and Zn alone. We found no measured thermodynamic level or formation energy of this defect in an amorphous film, so those and their trends with composition are unchecked. r²SCAN and HSE06 make H a shallow donor in crystalline ZnO, In₂O₃ and β-Ga₂O₃, as H or muonium is observed to be, while DD-PBE0 and HISS put its (+1/−1) level 0.3 eV under β-Ga₂O₃'s conduction edge. In dense amorphous InGaZnO₄ each method makes the lowest H⁺ stabler than the lowest H⁻ up to the conduction edge, in all eight cells, and in HSE06 no neutral atom was stable at any of 58 sites, as measured carriers and muons imply. A hydroxyl beside two trapped electrons, which was searched after that check, is stabler than the cell's lowest H⁺ at the edge in one of them in DD-PBE0 and HISS, and in none in r²SCAN or HSE06. With no bar set, H⁻'s filled level there (at the 50 or so sites where it stood out from the valence band) was on average 27% shallower in HSE06 than a measured state that grows with H but may be OH's, and 3 to 6% deeper in HISS and DD-PBE0. Five of hydrogen's harmonic wavenumbers in crystalline ZnO and In₂O₃ were 5.3% from measured ones in r²SCAN (root mean square, with the stretches' anharmonicity taken out), which just misses our bar of 5%. HSE06's gap of amorphous InGaZnO₄ is 21% under measured ones, and DD-PBE0's and HISS's are 8 to 9% over.", "cell": {"atoms": "In50 Ti10 O95", "side_Å": 12.68, "film's_density_g/cm³": 6.37}, "site": "cell 6, site 62, an O that was chosen at random, apart from its cell's others", "cell's_gap_eV": {"r²SCAN": 1.66, "HSE06": 2.58, "DD-PBE0": 3.19, "HISS": 3.45, "HSE06, relaxed": 2.62}, "calculated_static_permittivity_in_the_correction": 18.1, "charges": [{"charge": "+1", "starting_structures": "58, of which 6 went to another place or bonding", "hydrogen_is": "a hydroxyl", "hydrogen": [{"nearest_O_Å": 0.984, "next_O_Å": 1.72, "between_those_O_Å": 2.69, "nearest_O's_metals": "Ti at 1.93 Å (6 O), In at 2.19 Å (6 O)", "Bader_charge_e": 0.64}], "from_the_chosen_site_Å": 2.72, "film's_change": {"furthest_move": "In by 0.52 Å", "move_over_0.5_Å": "1 In", "bonds_broken": "1 In–O", "bonds_made": "1 In–O"}, "atoms_within_3.5_Å_xyz": "H 0.00 0.00 0.00; O -0.92 0.29 -0.20; O 1.62 -0.58 0.00; O 0.35 -1.72 -1.99; Ti -1.66 1.58 -1.44; In 1.81 0.05 -2.03; In -2.52 -0.64 0.97; O -0.75 -2.24 1.49; In 0.52 -2.75 -0.09; O 0.60 1.70 -2.40; O -1.96 1.04 2.15; O 1.45 -0.48 2.75; O -0.77 3.11 -0.57; O 0.24 2.56 1.99; Ti 2.82 -1.19 1.15; Ti -1.39 2.91 1.18; In -0.07 0.96 3.30; O -2.14 0.17 -2.70", "H's_wavenumbers_cm⁻¹": [3296, 1024, 699], "formation_energy_eV": {"r²SCAN": -1.0, "HSE06": -0.87, "DD-PBE0": -0.59, "HISS": -0.54}, "of_which_the_images'_correction_in_r²SCAN_eV": 0.07, "to_add_for_a_free_energy_eV": {"for its H, against 0.05 bar of H₂": {"250 °C": 0.55}}}, {"charge": "0", "searched_without": "any start from the hydroxyl beside trapped electrons, which with one electron may be a form too, and the lowest", "starting_structures": "2, of which 1 trapped their charge elsewhere in the film and 1 gave electrons to the conduction band", "no_form": "r²SCAN found none here, and the hybrids weren't tried."}, {"charge": "−1", "searched_as": "H⁻ on metal", "starting_structures": "45, of which 10 went to another place or bonding and 12 gave electrons to the conduction band", "hydrogen_is": "H on metal", "hydrogen": [{"nearest_O_Å": 2.481, "its_metals": "In at 1.81 Å (5 O), In at 2.18 Å (5 O)", "Bader_charge_e": -0.48}], "from_the_chosen_site_Å": 3.06, "film's_change": {"furthest_move": "O by 2.13 Å", "move_over_0.5_Å": "3 O, 1 In and 1 Ti", "bonds_broken": "3 In–O and 1 Ti–O", "bonds_made": "1 In–O and 1 Ti–O"}, "atoms_within_3.5_Å_xyz": "H 0.00 0.00 0.00; In 0.67 -1.65 -0.34; In 1.31 1.44 -0.97; Ti -0.29 1.45 1.86; O -0.01 2.47 0.22; O -1.93 0.62 1.65; O 2.18 -0.40 -1.45; O 0.59 0.13 2.63; O -1.42 -2.30 0.10; In -2.68 -0.45 0.05; O -0.32 1.17 -2.47; O 2.18 -1.74 1.15; O -2.81 1.36 -0.95; O 2.81 1.84 0.50; O 0.22 -2.36 -2.48", "H's_wavenumbers_cm⁻¹": [1533, 935, 583], "highest_filled_Kohn–Sham_level_with_over_8%_on_H,_where_near_or_over_the_valence_edge_eV": {"HSE06": -2.34, "DD-PBE0": -2.95, "HISS": -3.16, "HSE06, relaxed": -2.39}, "formation_energy_eV": {"r²SCAN": 1.25, "HSE06": 1.11, "DD-PBE0": 0.82, "HISS": 0.77, "HSE06, relaxed": 1.1}, "of_which_the_images'_correction_in_r²SCAN_eV": 0.09, "to_add_for_a_free_energy_eV": {"for its H, against 0.05 bar of H₂": {"100 °C": 0.3}}}, {"charge": "−1", "searched_as": "a hydroxyl beside two trapped electrons", "starting_structures": "90, of which 56 gave electrons to the conduction band, 15 went to another place or bonding and 3 trapped their charge elsewhere in the film, but the structure given came from a search of the whole cell, whose runs are in that one's record", "hydrogen_is": "a hydroxyl", "hydrogen": [{"nearest_O_Å": 0.987, "next_O_Å": 1.72, "between_those_O_Å": 2.7, "nearest_O's_metals": "In at 2.09 Å (6 O), In at 2.13 Å (5 O)", "Bader_charge_e": 0.62}], "trapped_electrons": {"of_the_highest_filled_level": "In with 4 O has 29% (and gains 0.78 e), In with 5 O has 12% (and gains 0.26 e)", "closest_of_those_metals": "In–In at 2.83 Å, against 3.38 in the perfect film"}, "from_the_chosen_site_Å": 3.07, "film's_change": {"furthest_move": "In by 1.55 Å", "move_over_0.5_Å": "3 In, 4 O and 1 Ti", "bonds_broken": "8 In–O and 1 Ti–O", "bonds_made": "6 In–O"}, "atoms_within_3.5_Å_xyz": "H 0.00 0.00 0.00; O 0.23 0.54 0.79; O -0.34 -1.16 -1.23; In -0.52 -0.27 2.57; In 0.85 2.49 0.19; O -0.91 2.50 -1.18; In -2.15 -1.93 -0.46; O -1.78 -1.66 1.63; In 2.02 0.96 -1.89; In 1.44 -2.34 -1.18; O 1.03 -2.83 0.82; O 1.56 -0.66 2.82; In -1.04 -0.57 -3.18; O -2.02 1.32 2.46", "H's_wavenumbers_cm⁻¹": [3234, 1123, 747], "trapped_electrons'_Kohn–Sham_level_eV": {"r²SCAN": -0.39, "HSE06": -0.89, "DD-PBE0": -1.49, "HISS": -1.35, "HSE06, relaxed": -0.95}, "formation_energy_eV": {"r²SCAN": 0.05, "HSE06": -0.16, "DD-PBE0": -0.45, "HISS": -0.47, "HSE06, relaxed": -0.17}, "of_which_the_images'_correction_in_r²SCAN_eV": 0.1}], "level_(+1/−1)_from_the_conduction_edge_eV": {"r²SCAN": 0.52, "HSE06": 0.36, "DD-PBE0": 0.07, "HISS": 0.04}, "that_level_with_each_form_at_−1_eV": {"searched as H⁻ on metal": {"r²SCAN": 1.12, "HSE06": 0.99, "DD-PBE0": 0.7, "HISS": 0.65}, "searched as a hydroxyl beside two trapped electrons": {"r²SCAN": 0.52, "HSE06": 0.36, "DD-PBE0": 0.07, "HISS": 0.04}}, "stable_charge_at_the_conduction_edge,_before_any_hop": {"r²SCAN": "+1", "HSE06": "+1", "DD-PBE0": "+1", "HISS": "+1"}, "those_methods_agree_on_it": true, "notes": ["At charge +1, relaxing in HSE06 led to another structure, with a move of 1.5 Å, so that has no value.", "In the first form at −1, the film doesn't go back once the defect is undone, but in r²SCAN stays 0.90 eV over where it began.", "In the second form at −1, the film doesn't go back once the defect is undone, but in r²SCAN stays 0.20 eV over where it began."], "note_on_the_runs": "A run of rough relaxations has up to four, with the time of all and the steps of the longest.", "run_times": ["rough r²SCAN relaxations of a search, in our DFT code, 57 runs (155 to 156 atoms): 86 to 2,045 s each on 4 vCPUs (AMD EPYC, Intel Xeon).", "relaxations with a learned potential, and not DFT, 2 runs (156 atoms): 8 to 9 s each on one shared H100.", "r²SCAN relaxation and single point, in our DFT code, 6 runs (155 to 156 atoms): 242 to 980 s each on 8 vCPUs (AMD EPYC, Intel Xeon).", "single points in HSE06, DD-PBE0, HISS, with the search for lower states, in our DFT code (156 atoms): 964 s on 16 vCPUs (AMD EPYC).", "HSE06 relaxation and single point, in our DFT code (156 atoms): 793 s on 16 vCPUs (Intel Xeon).", "r²SCAN force constants by finite differences, in our DFT code, 3 runs (156 atoms): 346 to 758 s each on 8 vCPUs (AMD EPYC, Intel Xeon).", "single points in HSE06, DD-PBE0, HISS, with the search for lower states, in our DFT code, 3 runs (155 to 156 atoms): 45 to 66 s each on one H100.", "HSE06 relaxation and single point, in our DFT code, 3 runs (155 to 156 atoms): 21 to 26 s each on one H100.", "the molecule H₂ in each method, in our DFT code (2 atoms): 312 s on 8 vCPUs (Intel Xeon).", "single points in r²SCAN, HSE06, DD-PBE0, HISS, with the search for lower states, in our DFT code (155 atoms): 118 s on one H100.", "single points in HSE06, with the search for lower states, in our DFT code (155 atoms): 712 s on 32 vCPUs (AMD EPYC)."]}